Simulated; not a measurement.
{"formula": "IrZn2Al", "space_group": "I4/mmm", "property": "Mössbauer parameters", "of": {"nucleus": "193Ir"}, "method": {"name": "r²SCAN", "program": "dft", "known_error": "These runs use's own PAW data, which differ from the ground state's."}, "notes": ["Spin–orbit coupling is left out, which can move the gradients at and beside Ir. In our tests it moved some heavy elements' by next to nothing, and Bi's in Bi₂Se₃ by over half."], "values": {"sites": {"Ir": {"isomer_shift_mm_per_s": -0.37, "quadrupole_splitting_mm_per_s": -2.46, "Vzz_1e21_V_per_m2": -16.0, "asymmetry": 0, "Vzz_axis": "along c"}}}, "structure": {"cell": {"a": 3.676, "c": 8.099}, "sites": [["Ir", "2a", 0, 0, 0], ["Zn", "4d", 0, 0.5, 0.25], ["Al", "2b", 0, 0, 0.5]], "relaxed_in": "r²SCAN", "starting_structure": "a calculated one from the Alexandria database"}, "ground_state": {"method": "r²SCAN", "program": "dft", "energy_above_hull_meV_per_atom": 75, "magnetic_order": "none"}, "notes_on_the_results": {"notes": ["The parameters are for atoms at rest. Velocities are for the γ ray of 73 keV. The splitting has the sign of eQVzz, for the ground level's tabulated quadrupole moment Q of +751 mb (Stone, IAEA, INDC(NDS)-0833, 2021).", "By Löwdin's projections in the DFT code, Ir's d orbitals hold 8.46 electrons, and dxy + dx²−y² − (dxz + dyz)/2 − dz² is −0.05, with z along the axis of Vzz. These counts move charge from anions to cations, so they compare only between sites with like neighbours, and to about 0.03 electron. A positive imbalance makes Vzz more positive, but uneven p orbitals, which aren't counted, often outweigh it.", "The isomer shift is against Ir metal, from the density at the nucleus by a straight line that is fitted to the measured shifts of 7 sites. So few sites make the known error itself unsure, and five of them are complex ions, which we calculated in salts of our own choice."]}, "run_times": {"this_property": ["r²SCAN single point with electric field gradients (4 atoms, 18,000 k-points): 67 s on 4 vCPUs (Intel Xeon).", "r²SCAN single point with electric field gradients on a coarser k-mesh as a check (4 atoms, 7,776 k-points): 15 s on 4 vCPUs (Intel Xeon).", "r²SCAN single point (4 atoms, 3,888 k-points): 17 s on 4 vCPUs (AMD EPYC).", "Together these used 6.6 vCPU-minutes."]}}